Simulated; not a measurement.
{"formula": "C11H18F3NO3", "space_group": "P2_1/m", "property": "electric field gradients and quadrupole couplings", "method": {"name": "r²SCAN+rVV10", "program": "dft", "known_error": "In our tests on 74 crystals, 83 quadrupole couplings of various elements lay typically 10% from the measured ones, and within 25% four times in five, though small ones can be far off."}, "notes": ["The gradients are for atoms at rest. Vzz is the tensor's principal value of largest size. A coupling is the size of eQVzz/h, for the isotope's tabulated quadrupole moment Q (Stone, IAEA, INDC(NDS)-0833, 2021). A site's number counts its element's sites in the structure's order.", "Our tests had no ²H, and no ¹⁴N in a molecule. Where water or a CH₃, NH₃ or NH₄ group turns, a measured coupling is an average, and can be far smaller.", "The remaining notes are on the crystal's structure and ground state.", "In a crystal of molecules, the gap in r²SCAN+rVV10 was typically 35 to 45% narrower than by G₀W₀ in our tests."], "caution": "Some of these results are doubtful; see the notes after them.", "values": {"sites": {"C1": {"Vzz_1e21_V_per_m2": -4.6, "asymmetry": 0.0}, "C2": {"Vzz_1e21_V_per_m2": 5.47, "asymmetry": 0.17}, "C3": {"Vzz_1e21_V_per_m2": 3.05, "asymmetry": 0.21}, "C4": {"Vzz_1e21_V_per_m2": 0.94, "asymmetry": 0.41}, "C5": {"Vzz_1e21_V_per_m2": 3.39, "asymmetry": 0.28}, "C6": {"Vzz_1e21_V_per_m2": 1.07, "asymmetry": 0.14}, "C7": {"Vzz_1e21_V_per_m2": -0.97, "asymmetry": 0.54}, "H1": {"Vzz_1e21_V_per_m2": 2.17, "asymmetry": 0.06, "isotope": "2H", "quadrupole_coupling_size_MHz": 0.15, "highest_NQR_line_MHz": 0.115}, "H2": {"Vzz_1e21_V_per_m2": 2.29, "asymmetry": 0.07, "isotope": "2H", "quadrupole_coupling_size_MHz": 0.158, "highest_NQR_line_MHz": 0.121}, "H3": {"Vzz_1e21_V_per_m2": 2.78, "asymmetry": 0.03, "isotope": "2H", "quadrupole_coupling_size_MHz": 0.192, "highest_NQR_line_MHz": 0.146}, "H4": {"Vzz_1e21_V_per_m2": 2.84, "asymmetry": 0.04, "isotope": "2H", "quadrupole_coupling_size_MHz": 0.196, "highest_NQR_line_MHz": 0.149}, "H5": {"Vzz_1e21_V_per_m2": 2.75, "asymmetry": 0.04, "isotope": "2H", "quadrupole_coupling_size_MHz": 0.19, "highest_NQR_line_MHz": 0.144}, "H6": {"Vzz_1e21_V_per_m2": 2.78, "asymmetry": 0.03, "isotope": "2H", "quadrupole_coupling_size_MHz": 0.192, "highest_NQR_line_MHz": 0.145}, "H7": {"Vzz_1e21_V_per_m2": 2.58, "asymmetry": 0.02, "isotope": "2H", "quadrupole_coupling_size_MHz": 0.178, "highest_NQR_line_MHz": 0.134}, "H8": {"Vzz_1e21_V_per_m2": 2.83, "asymmetry": 0.03, "isotope": "2H", "quadrupole_coupling_size_MHz": 0.195, "highest_NQR_line_MHz": 0.148}, "H9": {"Vzz_1e21_V_per_m2": 2.75, "asymmetry": 0.01, "isotope": "2H", "quadrupole_coupling_size_MHz": 0.19, "highest_NQR_line_MHz": 0.143}, "H10": {"Vzz_1e21_V_per_m2": 2.76, "asymmetry": 0.04, "isotope": "2H", "quadrupole_coupling_size_MHz": 0.191, "highest_NQR_line_MHz": 0.145}, "O1": {"Vzz_1e21_V_per_m2": -18.8, "asymmetry": 0.35, "isotope": "17O", "quadrupole_coupling_size_MHz": 11.6, "highest_NQR_line_MHz": 3.41}, "O2": {"Vzz_1e21_V_per_m2": -13.0, "asymmetry": 0.42, "isotope": "17O", "quadrupole_coupling_size_MHz": 8.02, "highest_NQR_line_MHz": 2.33}, "O3": {"Vzz_1e21_V_per_m2": -12.8, "asymmetry": 0.48, "isotope": "17O", "quadrupole_coupling_size_MHz": 7.92, "highest_NQR_line_MHz": 2.28}, "N": {"Vzz_1e21_V_per_m2": 2.58, "asymmetry": 0.84, "Vzz_axis": "along b", "isotope": "14N", "quadrupole_coupling_size_MHz": 1.27, "highest_NQR_line_MHz": 1.22}, "F1": {"Vzz_1e21_V_per_m2": 26.8, "asymmetry": 0.05}, "F2": {"Vzz_1e21_V_per_m2": 27.1, "asymmetry": 0.04}}}, "structure": {"cell": {"a": 6.513, "b": 8.979, "c": 10.931, "beta": 100.55}, "sites": [["C", "2e", 0.0917, 0.25, 0.0671], ["C", "2e", 0.582, 0.25, 0.5798], ["C", "2e", 0.9187, 0.25, 0.948], ["C", "4f", 0.1856, 0.0733, 0.6204], ["C", "4f", 0.3829, 0.1038, 0.7159], ["C", "4f", 0.4081, 0.5154, 0.8165], ["C", "4f", 0.4226, 0.6099, 0.3452], ["H", "2e", 0.2332, 0.25, 0.8203], ["H", "2e", 0.4977, 0.25, 0.8571], ["H", "4f", 0.0462, 0.0929, 0.6603], ["H", "4f", 0.1756, 0.1392, 0.5358], ["H", "4f", 0.1891, 0.5437, 0.5939], ["H", "4f", 0.2691, 0.5224, 0.8587], ["H", "4f", 0.2837, 0.612, 0.2715], ["H", "4f", 0.43, 0.623, 0.7747], ["H", "4f", 0.4191, 0.5108, 0.4022], ["H", "4f", 0.4567, 0.5073, 0.1111], ["O", "2e", 0.5882, 0.25, 0.469], ["O", "2e", 0.7374, 0.25, 0.9686], ["O", "2e", 0.9817, 0.25, 0.8466], ["N", "2e", 0.3707, 0.25, 0.7834], ["F", "2e", 0.2849, 0.25, 0.04], ["F", "4f", 0.0774, 0.1291, 0.1382]], "relaxed_in": "r²SCAN+rVV10", "starting_structure": "a measured one from the Crystallography Open Database"}, "ground_state": {"method": "r²SCAN+rVV10", "program": "dft", "energy_above_hull_meV_per_atom": 179, "magnetic_order": "none"}, "notes_on_the_results": {"notes": ["By Löwdin's projections, N's p orbital along the axis of Vzz holds 1.21 electrons, and the two across it 1.38 each on average. These counts move charge from anions to cations, so they compare only between sites with like neighbours, and to about 0.03 electron. In our tests an imbalance of under 0.2 electron followed the gradient poorly.", "Where the asymmetry is near 1, Vzz's sign and axis say little.", "The remaining notes are on the crystal's structure and ground state.", "Its volume ends 6% smaller than in the measured structure from which it began. The calculation leaves out thermal and zero-point expansion."]}, "run_times": {"this_property": ["r²SCAN+rVV10 single point with electric field gradients (72 atoms, 72 k-points): 46 s on 16 vCPUs (Intel Xeon).", "r²SCAN+rVV10 single point (72 atoms, 72 k-points): 31 s on 16 vCPUs (AMD EPYC).", "Together these used 21 vCPU-minutes."]}}